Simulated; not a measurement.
{"material": "amorphous SiO₂/largely crystalline HfO₂ with an oxide layer of 50% Ce and 50% Yb, at 3.6×10¹⁴ cations/cm²", "family": "thinner and thicker dipole layers between amorphous silica and largely crystalline hafnia", "design": {"dopant": "Ce", "codopant": "Yb", "share": 50, "cations": 4}, "added_cations_1e14_per_cm2": {"Ce": 1.81, "Yb": 1.81}, "method": "Learned potentials made this structure. NEP89 quenched the two films, and PET-MAD relaxed them, and then, with every mass set to 25 u, melted the middle of the stack at 5000 K, held it at 3200 K for 4.5 ps, cooled it to 1400 K in 9 ps and then to 100 K, and relaxed it. r²SCAN in VASP at 420 eV (PAW, Γ point, dipole correction) then relaxed it for up to 12 steps, towards 0.12 eV/Å. Atoms tagged 0 stayed where the potentials put them, and those tagged 2 moved as one body. A threshold shift is the vacuum step of a blank, which is the same stack with a layer of HfO₂, less this stack's. The learned potential is poor for open 4f shells, so it melted Lu in place of Yb, and only the DFT relaxation tells the two apart. There Yb is trivalent, with its 4f electrons held in the core, so their levels are left out of the gap. Our DFT code has no PAW file of Eu, Gd or Yb with 4f in the core, so VASP calculated these cells. The undoped ones are our DFT code's. The blank's layer has as many cations as this one. What HSE06 adds to the blank is taken from a blank with eight. No cell was tested for whether bonds still join the silica to the hafnia.", "check_against_measurements": "At this dose the method failed its check. With La, Al and Y, mean shifts from the blank were 0.165 V off, where predicting no shift gives 0.166, though the three came out in the measured order. From the stack with no layer, which wasn't the check's zero, they were 0.05 V off. The measured values were interpolated or scaled from other doses, and the other elements and quantities are unchecked at this one. No measured shift was compared for Ce. No measured shift was compared for Yb.", "limits": "There is no silicon channel, gate metal or fixed charge, and the layer was put at the interface by hand. The potentials have no explicit long-range electrostatics. PET-MAD's energies favour large dipoles more than r²SCAN's do, so it probably exaggerates differences between layers. The slab's free faces can set its gap. The melt's height is fixed by an assumed volume for each oxide, which the added thickness mostly repeats.", "note": "This is one small glass. Its step scatters from glass to glass by 0.6 to 1.2 V, depending on the layer, so only the mean of many is a prediction. A state's shares are of its weight inside VASP's PAW spheres, and another division would give other shares.", "zero_of_the_shifts": "The blank only adds HfO₂ to HfO₂, which should shift nothing, yet its vacuum step lies 0.21 ± 0.05 V from that of the stack with no layer, for an unknown cause. So the zero of these shifts is unsure by about that much, and those from the blank were mostly more negative than the measured ones.", "threshold_shift_of_all_cells_V": {"mean": -0.228, "standard_error": 0.074, "cells": 122, "mean_from_the_stack_with_no_layer": -0.015}, "r2SCAN": {"vacuum_step_hafnia_less_silica_eV": -1.861, "slab_gap_eV": 1.818, "highest_filled_state_shares": {"Si": 0.0, "O": 0.85, "Hf": 0.02, "Ce": 0.01, "Yb": 0.11}, "lowest_empty_state_shares": {"Si": 0.0, "O": 0.01, "Hf": 0.01, "Ce": 0.98, "Yb": 0.0}, "threshold_shift_V": 0.68, "largest_force_left_eV_per_angstrom": 0.268, "dopants": {"Ce": {"effective_coordination_number": 5.34, "oxygen_bond_angstrom": 2.239, "share_of_its_oxygens_on_Si": 0.18, "share_of_its_oxygens_on_Hf": 0.73}, "Yb": {"effective_coordination_number": 4.26, "oxygen_bond_angstrom": 2.136, "share_of_its_oxygens_on_Si": 0.7, "share_of_its_oxygens_on_Hf": 0.6}}, "Si_O_Si_bridges": 43, "oxygens_on_one_Si": 10, "O_O_bonds": 0}, "structure_from_the_learned_potentials": {"cell_angstrom": [10.5, 10.5, 28.0], "elements": "Si O O O O O O O O O Si Si O Si O O O O O Si O O Si Si Si O O Si O O O O O Si Si Si Si O O O Si O Si O O Si O Si O O O O O O O Si Si O O Si O Si Si O O Si O O O O O Si Hf Hf O Hf Hf O O O Hf O Hf O O O O O O O O O O O Hf Hf O O O O O O O O O O O Hf O O O Hf O Hf Hf O Hf O O Hf O Hf Hf O O Hf O O Hf O O Hf Hf O Hf O O O Hf O Hf O O Hf O O O O O O Ce O Yb Yb Ce", "tags": "01001000000011111010000110011010001111010101011010101011001001100001111011121212221222222221112211222112122112121211121212221112211121211112122111111111111", "positions_angstrom": [[1.001, 0.464, 6.334], [0.649, 8.911, 10.086], [0.733, 9.462, 5.707], [10.414, 1.648, 5.993], [2.573, 9.911, 12.133], [9.079, 9.995, 8.671], [3.467, 5.588, 7.546], [7.79, 6.24, 5.346], [2.524, 7.428, 5.721], [0.857, 7.606, 7.659], [3.625, 1.691, 6.798], [9.263, 5.832, 5.929], [9.042, 1.472, 12.483], [4.122, 9.754, 11.853], [5.35, 4.369, 11.287], [8.933, 6.391, 15.396], [6.878, 6.57, 11.688], [1.061, 4.887, 7.896], [1.262, 4.807, 13.102], [0.24, 6.236, 8.289], [2.949, 3.075, 7.284], [9.174, 3.035, 8.026], [0.988, 7.881, 6.056], [6.905, 4.908, 11.39], [1.472, 3.307, 12.48], [4.939, 6.402, 5.398], [7.831, 2.153, 5.968], [1.732, 8.405, 15.152], [0.237, 6.388, 9.884], [4.55, 7.909, 7.478], [4.83, 2.163, 10.058], [6.599, 3.22, 8.026], [0.977, 0.293, 7.94], [2.572, 4.368, 8.159], [9.664, 2.001, 11.084], [0.12, 10.206, 9.244], [0.491, 7.553, 11.03], [7.232, 8.965, 10.519], [10.41, 6.859, 5.336], [4.929, 8.308, 12.002], [3.802, 6.824, 6.513], [8.314, 2.364, 10.223], [9.294, 2.764, 6.402], [7.598, 4.719, 9.904], [5.089, 1.95, 6.13], [6.125, 7.85, 11.012], [3.122, 4.187, 9.653], [7.906, 3.385, 9.003], [3.571, 4.407, 19.099], [3.947, 0.714, 8.031], [4.841, 0.072, 13.091], [9.305, 6.053, 7.553], [0.268, 3.18, 11.362], [6.349, 5.993, 7.508], [1.326, 2.201, 13.608], [4.105, 3.464, 10.73], [7.565, 9.588, 9.002], [6.233, 4.165, 5.571], [9.756, 7.584, 12.044], [6.339, 5.727, 5.901], [6.504, 0.295, 8.776], [4.985, 0.735, 9.279], [1.938, 6.253, 13.338], [2.498, 0.951, 5.886], [7.126, 8.416, 7.983], [6.422, 2.822, 6.439], [9.533, 4.225, 5.676], [3.199, 6.01, 14.378], [5.471, 7.152, 9.725], [3.03, 3.143, 11.908], [4.525, 10.123, 10.33], [5.906, 7.376, 8.213], [1.904, 8.429, 18.499], [3.826, 0.401, 17.361], [3.531, 7.038, 18.223], [8.84, 7.073, 22.235], [5.373, 7.969, 18.344], [1.837, 8.328, 20.651], [3.697, 9.442, 19.0], [1.84, 0.353, 20.845], [3.589, 9.74, 21.134], [5.339, 8.328, 20.653], [3.603, 5.908, 16.388], [0.092, 5.924, 22.658], [3.589, 3.117, 22.606], [8.84, 5.601, 20.849], [0.089, 8.363, 22.607], [5.338, 3.077, 20.649], [7.085, 3.116, 22.605], [7.089, 8.366, 22.61], [3.591, 0.676, 22.659], [0.045, 9.468, 18.984], [0.946, 7.162, 14.34], [7.758, 4.528, 12.7], [3.59, 4.488, 21.134], [0.089, 9.738, 21.137], [8.848, 9.37, 16.942], [5.363, 9.417, 16.88], [0.09, 3.115, 22.604], [7.088, 0.676, 22.664], [1.84, 3.078, 20.649], [7.201, 6.93, 18.322], [7.096, 3.959, 18.753], [3.59, 5.926, 22.662], [3.318, 2.071, 18.29], [8.838, 8.328, 20.653], [5.341, 0.352, 20.845], [0.046, 5.934, 16.496], [1.797, 4.787, 16.857], [5.338, 5.602, 20.846], [1.852, 7.064, 11.906], [7.089, 9.738, 21.139], [9.478, 1.348, 15.516], [1.841, 7.073, 22.233], [7.156, 0.148, 17.172], [10.345, 6.964, 18.152], [10.407, 0.305, 16.949], [8.838, 0.352, 20.85], [5.704, 1.408, 17.822], [5.34, 1.823, 22.233], [4.857, 4.37, 16.827], [8.839, 1.824, 22.234], [5.339, 7.073, 22.235], [7.088, 5.927, 22.659], [3.775, 0.81, 15.516], [5.418, 9.375, 14.637], [8.576, 1.26, 18.021], [0.09, 0.676, 22.66], [1.84, 1.825, 22.232], [0.118, 4.297, 19.13], [7.033, 9.448, 18.946], [1.835, 3.454, 18.456], [7.088, 4.489, 21.134], [1.891, 10.124, 17.391], [0.09, 4.489, 21.134], [6.793, 8.14, 14.107], [5.374, 6.887, 16.458], [1.73, 7.538, 16.566], [9.064, 3.123, 18.49], [1.842, 5.603, 20.843], [8.803, 8.198, 18.578], [3.585, 8.367, 22.604], [8.838, 3.077, 20.651], [5.133, 3.225, 18.476], [7.172, 3.606, 15.43], [0.04, 0.889, 10.319], [9.256, 4.454, 17.007], [6.785, 0.342, 15.193], [0.854, 9.771, 15.118], [3.262, 8.76, 14.756], [8.076, 2.095, 14.209], [0.458, 2.066, 17.865], [8.342, 6.852, 13.36], [2.404, 0.481, 13.937], [7.101, 5.34, 16.504]]}, "structure_after_r2SCAN": {"cell_angstrom": [10.5, 10.5, 28.0], "elements": "Si O O O O O O O O O Si Si O Si O O O O O Si O O Si Si Si O O Si O O O O O Si Si Si Si O O O Si O Si O O Si O Si O O O O O O O Si Si O O Si O Si Si O O Si O O O O O Si Hf Hf O Hf Hf O O O Hf O Hf O O O O O O O O O O O Hf Hf O O O O O O O O O O O Hf O O O Hf O Hf Hf O Hf O O Hf O Hf Hf O O Hf O O Hf O O Hf Hf O Hf O O O Hf O Hf O O Hf O O O O O O Ce O Yb Yb Ce", "tags": "01001000000011111010000110011010001111010101011010101011001001100001111011121212221222222221112211222112122112121211121212221112211121211112122111111111111", "positions_angstrom": [[1.001, 0.464, 6.334], [0.777, 8.974, 9.974], [0.733, 9.462, 5.707], [10.414, 1.648, 5.993], [2.533, 9.898, 12.063], [9.079, 9.995, 8.671], [3.467, 5.588, 7.546], [7.79, 6.24, 5.346], [2.524, 7.428, 5.721], [0.857, 7.606, 7.659], [3.625, 1.691, 6.798], [9.263, 5.832, 5.929], [9.087, 1.353, 12.436], [4.072, 9.703, 11.729], [5.278, 4.402, 11.24], [9.023, 6.616, 15.138], [6.931, 6.541, 11.787], [1.061, 4.887, 7.896], [1.362, 4.937, 13.016], [0.24, 6.236, 8.289], [2.949, 3.075, 7.284], [9.174, 3.035, 8.026], [0.988, 7.881, 6.056], [6.853, 4.874, 11.367], [1.452, 3.39, 12.493], [4.939, 6.402, 5.398], [7.831, 2.153, 5.968], [1.875, 8.631, 14.974], [0.241, 6.437, 9.882], [4.55, 7.909, 7.478], [4.814, 2.11, 10.098], [6.599, 3.22, 8.026], [0.977, 0.293, 7.94], [2.572, 4.368, 8.159], [9.667, 1.996, 11.071], [0.128, 10.242, 9.214], [0.622, 7.657, 10.928], [7.238, 8.932, 10.529], [10.41, 6.859, 5.336], [4.893, 8.281, 11.96], [3.802, 6.824, 6.513], [8.314, 2.366, 10.222], [9.294, 2.764, 6.402], [7.577, 4.727, 9.897], [5.089, 1.95, 6.13], [6.137, 7.81, 11.034], [3.081, 4.152, 9.666], [7.906, 3.385, 9.003], [3.772, 4.66, 18.836], [3.947, 0.714, 8.031], [4.79, 0.203, 12.827], [9.305, 6.053, 7.553], [0.215, 3.221, 11.423], [6.349, 5.993, 7.508], [1.3, 2.363, 13.698], [4.074, 3.424, 10.723], [7.565, 9.588, 9.002], [6.233, 4.165, 5.571], [9.929, 7.848, 11.963], [6.339, 5.727, 5.901], [6.504, 0.295, 8.776], [4.979, 0.707, 9.266], [2.083, 6.375, 13.208], [2.498, 0.951, 5.886], [7.126, 8.416, 7.983], [6.422, 2.822, 6.439], [9.533, 4.225, 5.676], [3.365, 6.173, 14.205], [5.538, 7.084, 9.738], [2.997, 3.059, 11.915], [4.487, 10.012, 10.206], [5.906, 7.376, 8.213], [2.155, 8.748, 18.255], [4.067, 0.671, 17.142], [3.74, 7.352, 17.98], [9.053, 7.322, 21.961], [5.607, 8.257, 18.092], [2.049, 8.576, 20.377], [3.93, 9.74, 18.749], [2.052, 0.601, 20.572], [3.802, 9.988, 20.861], [5.551, 8.576, 20.379], [3.811, 6.17, 16.214], [0.305, 6.172, 22.385], [3.801, 3.365, 22.332], [9.052, 5.849, 20.575], [0.302, 8.612, 22.334], [5.55, 3.325, 20.376], [7.298, 3.364, 22.331], [7.301, 8.614, 22.336], [3.803, 0.925, 22.385], [0.257, 9.695, 18.698], [1.109, 7.32, 14.212], [7.624, 4.198, 12.599], [3.802, 4.737, 20.86], [0.302, 9.986, 20.863], [9.018, 9.607, 16.698], [5.602, 9.705, 16.654], [0.302, 3.363, 22.33], [7.301, 0.924, 22.39], [2.052, 3.326, 20.376], [7.38, 7.191, 18.092], [7.307, 4.239, 18.509], [3.802, 6.174, 22.388], [3.527, 2.383, 17.929], [9.051, 8.576, 20.379], [5.554, 0.6, 20.571], [0.215, 6.178, 16.202], [1.982, 5.094, 16.643], [5.551, 5.851, 20.572], [1.985, 7.132, 11.758], [7.301, 9.987, 20.865], [9.379, 1.48, 15.496], [2.053, 7.321, 21.959], [7.427, 0.475, 16.899], [10.367, 7.135, 17.843], [10.589, 0.541, 16.752], [9.051, 0.6, 20.576], [5.92, 1.654, 17.622], [5.552, 2.072, 21.959], [5.066, 4.655, 16.606], [9.052, 2.072, 21.96], [5.551, 7.322, 21.961], [7.3, 6.175, 22.385], [4.035, 0.963, 15.257], [5.475, 9.783, 14.477], [8.788, 1.473, 17.958], [0.302, 0.924, 22.386], [2.053, 2.073, 21.959], [0.317, 4.535, 18.871], [7.232, 9.716, 18.68], [2.028, 3.725, 18.186], [7.3, 4.737, 20.86], [2.13, 10.428, 17.163], [0.303, 4.737, 20.86], [6.906, 8.644, 13.86], [5.576, 7.147, 16.237], [1.834, 7.819, 16.413], [9.277, 3.365, 18.219], [2.054, 5.851, 20.569], [8.981, 8.454, 18.326], [3.798, 8.615, 22.331], [9.051, 3.326, 20.377], [5.348, 3.473, 18.22], [7.34, 3.717, 15.507], [0.08, 0.955, 10.26], [9.486, 4.684, 16.717], [6.837, 0.725, 14.968], [1.007, 10.002, 14.927], [3.414, 8.947, 14.612], [8.13, 2.371, 14.004], [0.65, 2.344, 17.574], [8.446, 7.427, 13.264], [2.575, 0.711, 13.729], [7.3, 5.572, 16.344]]}, "run_times": ["melt and quench of 2 cells with the learned potential PET-MAD, 64 runs (155 atoms): 1,972 to 4,486 s each on 4 vCPUs (AMD EPYC, Intel Xeon).", "r²SCAN relaxation in VASP, 128 runs (155 atoms): 1,279 to 12,850 s each on 16 vCPUs (AMD EPYC, Intel Xeon).", "HSE06 single point in VASP, 4 runs (155 atoms): 1,274 to 2,523 s each on 16 vCPUs (AMD EPYC, Intel Xeon)."]}